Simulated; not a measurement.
{"formula": "K3LiBe2H8", "space_group": "P-3m1", "property": "relaxed structure and formation energy", "method": {"name": "r²SCAN", "program": "dft", "known_error": "On compounds other than oxides and halides in our tests, it missed measured formation enthalpies by 0.06 eV per atom and volumes by 1.6% on average. Its competing phases and elements may have used any of our builds. Put on one zero, their energies agreed within 0.13 meV per atom in nine of ten, but about one magnetic run in fifty ended in another state."}, "notes": ["A learned potential took the relaxation's first steps, and DFT finished it. No distortion of lower symmetry was looked for, except any that an order of spins or orbitals brings, so the crystal may be unstable against one.", "The hull is built from a list of measured and predicted phases of these elements, in the same method. Most of those were relaxed by a learned potential and then loosely by DFT, which in a few left the potential's cell as it was.", "The formation energy leaves out zero-point energy, which matters with so much hydrogen.", "A label such as K1 counts that element's sites, in the structure's order.", "The formation energy is relative to bcc K, bcc Li, hcp Be and H₂ molecules.", "Our list of phases has no other structure of this formula, so none was compared.", "The gap in r²SCAN is typically 20 to 30% too narrow, by our tests."], "values": {"formation_energy_eV_per_atom": -0.362, "energy_above_hull_meV_per_atom": 12, "cohesive_energy_eV_per_atom": 2.53, "band_gap_eV": 5.1, "gap_is_direct": false, "least_direct_gap_eV": 5.59, "density_g_per_cm3": 1.41, "volume_Å3_per_atom": 12.63, "magnetic_order": "none", "dimensions_of_bonding": 3, "is_polar": false, "nearest_neighbours_Å": {"Be–H": 1.43, "Li–H": 2.09, "K–H": 2.65}, "neighbours": {"K1": "12 H (6 at 2.94 and 6 at 3.11 Å)", "K2": "10 H (1 at 2.65, 6 at 2.68 and 3 at 2.90 Å)", "Li": "6 H at 2.09 Å [LiH₆ octahedron]", "Be": "4 H (1 at 1.43 and 3 at 1.47 Å) [BeH₄ tetrahedron]", "H1": "1 Be at 1.43 Å and 4 K (1 at 2.65 and 3 at 3.11 Å)", "H2": "1 Be at 1.47 Å, 1 Li at 2.09 Å and 4 K (2 at 2.68, 1 at 2.90 and 1 at 2.94 Å)"}, "shortest_distances_of_other_pairs_Å": {"K–Be": 3.08, "K–Li": 3.37, "Li–Be": 3.53, "K–K": 3.79}, "lowest_mixture_of_other_formulas": [{"formula": "K2BeH4", "space_group": "Pnma", "share_of_atoms": 0.75, "formation_energy_eV_per_atom": -0.379, "structure_is_by_analogy": true}, {"formula": "Li2BeH4", "space_group": "P2_1/c", "share_of_atoms": 0.25, "formation_energy_eV_per_atom": -0.357, "structure_is_from": "the Materials Project"}], "energy_above_that_mixture_meV_per_atom": 12}, "structure": {"cell": {"a": 5.341, "c": 7.157}, "sites": [["K", "1a", 0, 0, 0], ["K", "2d", "1/3", "2/3", 0.3089], ["Li", "1b", 0, 0, 0.5], ["Be", "2d", "1/3", "2/3", 0.7398], ["H", "2d", "1/3", "2/3", 0.939], ["H", "6i", 0.185, 0.815, 0.6665]], "relaxed_in": "r²SCAN", "before_relaxation": {"source": "a calculated one, made by putting other elements into a structure from the Materials Project or the Crystallography Open Database and relaxing it with the learned potential PET-OMat", "space_group": "P-3m1", "cell": {"a": 5.365, "c": 7.164}, "sites": [["K", "1a", 0, 0, 0], ["K", "2d", "1/3", "2/3", 0.3079], ["Li", "1b", 0, 0, 0.5], ["Be", "2d", "1/3", "2/3", 0.739], ["H", "2d", "1/3", "2/3", 0.9388], ["H", "6i", 0.1845, 0.8155, 0.6658]]}}, "notes_on_the_results": {"notes": ["Through its 6 H, Li shares corners with 6 Be. Through its 4 H, Be shares corners with 3 Li. That count leaves out K.", "No moments survive from a start with parallel spins.", "The band gap is indirect, from Γ to K. The least direct gap lies at a point near k = (0.32, 0.29, 0). Here k is in the reciprocal axes of the conventional cell."]}, "run_times": {"relaxation_and_ground_state": ["The learned potential PET-MAD, first guess at the structure, which DFT may not use (14 atoms): 17 s on 4 vCPUs (Intel Xeon).", "r²SCAN single point, 2 runs (14 atoms): 9 s (72 k-points, spin-polarised) and 11 s (288 k-points) on 4 vCPUs (Intel Xeon).", "r²SCAN relaxation (14 atoms, 72 k-points, 4 steps): 9 s on 4 vCPUs (Intel Xeon).", "r²SCAN single point with band energies, 3 runs (14 atoms, 72 k-points): from 8 s (bands at 17 k-points) to 13 s (bands at 61 k-points) on 4 vCPUs (Intel Xeon), summing to 31 s.", "Together these used 5.1 vCPU-minutes."]}}